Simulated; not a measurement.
{"formula": "EuTl2", "space_group": "P6_3/mmc", "property": "orbital make-up of the electronic states", "method": {"name": "r²SCAN, with Löwdin's projections of the states", "program": "our DFT code", "known_error": "In our tests on 61 crystals, our DFT code and VASP agreed within 0.05 eV on a centre and 1 point on a share nine times in ten, but another choice of orbitals often changes a share by 10 to 60% of itself, and typically moves a centre by 0.1 eV, or by 0.3 for an early metal's d and 0.7 for a metal's p."}, "notes": ["Our DFT code projects the states on free atoms' orbitals, made orthogonal by Löwdin's method, and our own script averages over energy, so counts and shares are approximate.", "A shell's centre is the mean energy of the middle 80% of its filled states, over all its element's atoms, and its marks are the means around their 10% and 90% points. Its count includes its share of the bonds, so a formally empty shell has one too.", "Energies are from the Fermi level, and states are counted down to −12 eV, or −17 for Eu 5d, Tl 6s and Tl 6p. A shell may have gaps between its marks, so its centre is a mean and needn't be a level. Weight in a distant band can pull a mark far out, and the centre too.", "Densities of states are of both spins, and are converged to about 5%, except beside narrow peaks and in dips. Those at the Fermi level are averaged over about 0.1 eV, so beside a steep edge they take in its tail.", "The rest of the states lies in shells that aren't named, such as most elements' outer s, or in no orbital, as between the atoms. Most metals' empty p shells aren't projected on, so their neighbours' counts and shares take in part of that weight.", "The d shell of Eu is wide enough to take in part of the neighbours' states, so its weight in the filled states and at the Fermi level can be too high.", "These states are calculated without spin–orbit coupling, which would split Eu 4f and Tl 6p.", "The remaining notes are on the crystal's structure and ground state.", "r²SCAN puts Eu's filled 4f levels too high, which narrows the gap of a compound of divalent Eu or closes it, and its volume can be 5% too small.", "r²SCAN can choose the wrong magnetic order in a metal."], "caution": "The crystal's structure or ground state is in some doubt; see the notes after the results.", "values": {"filled_shells": {"Eu 5d": {"electrons_per_atom": 1.5, "centre_eV": -3.05, "lower_mark_eV": -8.6, "upper_mark_eV": -0.6}, "Eu 4f": {"electrons_per_atom": 6.9, "centre_eV": -0.47, "lower_mark_eV": -0.6, "upper_mark_eV": -0.4}, "Tl 6s": {"electrons_per_atom": 1.2, "centre_eV": -6.89, "lower_mark_eV": -9.1, "upper_mark_eV": -3.9}, "Tl 6p": {"electrons_per_atom": 1.9, "centre_eV": -2.54, "lower_mark_eV": -7.4, "upper_mark_eV": -0.8}}, "states_at_the_fermi_level_per_eV_per_atom": 0.2, "mean_states_per_eV_per_atom_in_ranges_from_the_fermi_level": {"−1.5 to 0 eV": 2.02, "−0.3 to 0 eV": 0.32, "0 to 0.3 eV": 0.25, "0 to 1.5 eV": 0.54}, "shares_at_the_fermi_level_percent": {"Tl 6p": 35, "Eu 5d": 31, "Eu 4f": 18, "Tl 6s": 10, "the rest": 6}, "states_at_the_fermi_level_per_eV_per_atom_of_its_element": {"Eu 5d": 0.19, "Eu 4f": 0.11, "Tl 6s": 0.029, "Tl 6p": 0.1}}, "structure": {"cell": {"a": 5.083, "c": 8.076}, "sites": [["Eu", "2b", 0, 0, 0.25], ["Tl", "4f", "1/3", "2/3", 0.0487]], "relaxed_in": "r²SCAN", "starting_structure": "a measured one from the Crystallography Open Database"}, "ground_state": {"method": "r²SCAN", "program": "our DFT code", "energy_above_hull_meV_per_atom": 0, "magnetic_order": "antiferromagnetic"}, "notes_on_the_results": {"notes": ["Within 1.5 eV of the Fermi level the density of states, per eV and atom and averaged over about 0.1 eV, is highest (10.62) at −0.45 eV. It stays above half of that from −0.58 to −0.38 eV. Within 1.5 eV of the Fermi level it is lowest (0.17) at +0.05 eV.", "The remaining notes are on the crystal's structure and ground state.", "Learned potentials relaxed some other structures of this formula and put them higher, and DFT didn't calculate them, so one may still be lower.", "Spin–orbit coupling takes the ground state's density of states at the Fermi level from 0.20 to 0.26 per eV per atom."]}, "run_times": {"this_property": ["Our DFT code, r²SCAN single point with density of states (12 atoms, 140 k-points, 832-point k-mesh for the density of states, spin-polarised): 60 s on 16 vCPUs (AMD EPYC)."]}}